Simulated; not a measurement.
{"formula": "Ca3HfZr2N6", "space_group": "C2/m", "property": "point defect", "of": {"defect": "C on N's site", "site": ["N", "4i", 0.1744, 0, 0.0638]}, "method": {"name": "r²SCAN supercell at one k-point, searched from several starting structures in PBEsol, corrected for its size, and set against HSE06's band edges", "program": "VASP 6.6.1, with our DFT code for the band edges and the permittivity, and pydefect 0.10.1 for the correction", "known_error": "Twenty-four acceptors' levels were 0.26 eV from measured ones on average, and mostly too deep; formation energies were 0.5 eV off for Schottky and Frenkel pairs, nearly all in halides, and a like calculation of neutral oxygen vacancies was 0.8 eV off."}, "notes": ["N₂ is taken as no richer than at 1000 K and 1 bar, and all else is at 0 K.", "Each charge's spin was chosen at a k-point that splits degenerate levels, and in PBEsol unless another came close there, so a higher one may be the true one. Only the nearest neighbours are listed, so longer bonds may be left out."], "caution": "Some of these results are doubtful; see the notes after them.", "values": {"host_band_gap_eV": 1.41, "stable_charges": [3, 1, 0, -1], "further_charges_may_be_stable": true, "transition_levels": [{"charges": "+3/+1", "above_valence_band_eV": null, "below_conduction_band_eV": null}, {"charges": "+1/0", "above_valence_band_eV": null, "below_conduction_band_eV": null}, {"charges": "0/-1", "above_valence_band_eV": 0.6, "below_conduction_band_eV": 0.81}], "formation_energy_with_fermi_level_at_valence_band_top_eV": {"+3": 1.47, "+2": 2.32, "+1": null, "0": 1.91, "-1": 2.51}, "formation_energy_with_fermi_level_in_mid_gap_eV": 1.81, "growth_for_these_energies": {"favours_the_defect": "most", "chemical_potentials_from_elements_at_0_K_eV": {"C": -0.47, "N": -2.76}, "in_equilibrium_with": ["elemental Ca", "solid CaZrN₂ from the Materials Project", "solid Ca₂C₃ from our own calculations", "solid Zr₆C₅N from Alexandria"]}, "unpaired_electrons": {"+3": 0, "+1": 2, "0": 1, "-1": 0}, "capture_of_a_carrier": {"charge_before": 0, "captures": "electron", "zero_phonon_line_eV": 0.81, "relaxation_energy_eV": 0.41, "mean_phonon_energy_meV": 54, "huang_rhys_factor": 7.6, "classical_barrier_to_nonradiative_capture_eV": 0.1, "emission_peak_if_radiative_eV": 0.4, "emission_width_at_300_K_eV": 0.4}}, "structure": {"cell": {"a": 14.691, "b": 3.3, "c": 6.767, "beta": 105.31}, "sites": [["Ca", "2a", 0, 0, 0], ["Ca", "4i", 0.3335, 0, 0.6664], ["Hf", "2c", 0, 0, 0.5], ["Zr", "4i", 0.3337, 0, 0.1672], ["N", "4i", 0.1578, 0, 0.6016], ["N", "4i", 0.1744, 0, 0.0638], ["N", "4i", 0.4927, 0, 0.2718]], "relaxed_in": "r²SCAN", "starting_structure": "a calculated one from the Alexandria database"}, "ground_state": {"method": "r²SCAN", "program": "our DFT code", "energy_above_hull_meV_per_atom": 1, "magnetic_order": "none"}, "notes_on_the_results": {"notes": ["Charges from +3 to −1 were calculated, in a supercell of 72 atoms whose images lie 9.9 Å apart. There, at one mean-value k-point, away from Γ, VASP relaxed 18 defect structures with PBEsol, and then, with r²SCAN, the best at each charge that the defect held. A relaxation stops, often at its first step in the second functional, once it is predicted to gain under 4 meV more in the first or 8 meV in the second, and that gain is counted. One that runs out of steps may have up to 50 meV left. The size correction (after Kumagai and Oba) uses a static permittivity of 29 to 93 by axis. Of three sites it is on the one that is lowest at a charge of −1, by 0.04 and 0.06 eV in PBEsol. Its other charges were started only there, and on another site its levels may differ.", "Aligned by the mean electrostatic potential, HSE06's valence-band top lies 0.45 eV below r²SCAN's, and its conduction-band bottom 0.12 eV above r²SCAN's, whose gap is 0.85 eV with the supercell's settings. These values leave out spin–orbit coupling, which narrows the ground state's gap by 0.02 eV. Unless it is said below, a deep level stays put while those edges move, so its depth changes by that edge's shift.", "It isn't clear whether one of its orbitals shifts with a band edge from r²SCAN to HSE06, which leaves its level (+3/+1) unsettled.", "At a charge of −1, it has 3 Zr at 2.22 to 2.25 Å and 3 Ca at 2.51 Å, where N had 3 Zr at 2.26 Å and 3 Ca at 2.49 Å. At a charge of 0, with one unpaired electron and 46% of the atoms' spin on one C, it has 3 Zr at 2.26 to 2.31 Å and 3 Ca at 2.52 Å, where N had 3 Zr at 2.26 Å and 3 Ca at 2.49 Å. At a charge of +1, with two unpaired electrons and 47% of the atoms' spin on one C, it has 3 Zr at 2.36 Å and 3 Ca at 2.52 Å, where N had 3 Zr at 2.26 Å and 3 Ca at 2.49 Å. At a charge of +3, it has 1 N at 1.35 Å, 2 Zr at 2.08 Å and 1 Ca at 2.61 Å, where N had 3 Zr at 2.26 Å and 3 Ca at 2.49 Å (of which 2 Ca are now 3.79 Å away and 1 Zr is now 3.28 Å away), and lies 1.5 Å off the site.", "At a charge of 0 the defect can capture an electron from the conduction-band bottom, which frees 0.81 eV. The atoms then move, by 1.1 amu^½ Å in mass-weighted distance, and give 0.41 eV to phonons, so the emission peaks at 0.40 eV. Of that relaxation, 0.19 eV is the correction for the cell's size, mostly for the ions' polarisation beyond it. The motion and its forces are only those within the cell. By the forces that set off that motion, the phonons' mean energy is 54 meV, and so the Huang–Rhys factor is 7.6. That makes the band 0.35 eV wide at half its height in the cold, and 0.40 eV at 300 K. The two states' parabolas cross 0.10 eV up, which is the classical barrier to capture without light. Any error in HSE06's gap passes into these energies. Stiff modes rule the phonons' mean energy, so the Huang–Rhys factor is a lower bound. In our tests in GaN, this method's emission peaks were 0.15 to 0.9 eV too low.", "These numbers aren't settled, and are only for information. With the Fermi level at the valence-band top, the formation energy came out at 1.55 eV at a charge of +1. Counted from the valence-band top, the runs put the level (+3/+1) at 0.04 eV and the level (+1/0) at 0.36 eV.", "The remaining notes are on the crystal's structure and ground state.", "At its size, the gap in r²SCAN is typically 20 to 40% too narrow, by our tests, and can be under half the real one."]}, "run_times": {"this_property": ["Our DFT code, r²SCAN single point (12 atoms, 64 k-points): 11 s on 4 vCPUs (AMD EPYC).", "Our DFT code, HSE06 single point with band energies (12 atoms, 96 k-points, bands at 2 k-points): 52 min on 16 vCPUs (AMD EPYC).", "Our DFT code, r²SCAN single point with band energies (12 atoms, 135 k-points, bands at 4 k-points): 20 s on 4 vCPUs (Intel Xeon).", "Our DFT code, r²SCAN DFPT Γ-point phonons, permittivity and Born charges with their ground state (12 atoms, 160 k-points, further k-points of its own for the field's response): 89 s on 16 vCPUs (AMD EPYC).", "pydefect, finite-size charge corrections, 28 runs: 2 to 4 s each on 4 vCPUs, summing to 67 s.", "Its runs, timed or not, include those on the perfect crystal, and any on an element, but not those behind its hull of competing phases."]}}